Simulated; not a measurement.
{"formula": "Co7Ru", "space_group": "Fm-3m", "property": "orbital make-up of the electronic states", "method": {"name": "r²SCAN, with Löwdin's projections of the states", "program": "our DFT code", "known_error": "In our tests on 61 crystals, our DFT code and VASP agreed within 0.05 eV on a centre and 1 point on a share nine times in ten, but another choice of orbitals often changes a share by 10 to 60% of itself, and typically moves a centre by 0.1 eV, or by 0.3 for an early metal's d and 0.7 for a metal's p."}, "notes": ["Our DFT code projects the states on free atoms' orbitals, made orthogonal by Löwdin's method, and our own script averages over energy, so counts and shares are approximate.", "A shell's centre is the mean energy of the middle 80% of its filled states, over all its element's atoms, and its marks are the means around their 10% and 90% points. Its count includes its share of the bonds, so a formally empty shell has one too.", "Energies are from the Fermi level, and states are counted down to −12 eV. A shell may have gaps between its marks, so its centre is a mean and needn't be a level. Weight in a distant band can pull a mark far out, and the centre too.", "Densities of states are of both spins, and are converged to about 5%, except beside narrow peaks and in dips. Those at the Fermi level are averaged over about 0.1 eV, so beside a steep edge they take in its tail.", "The rest of the states lies in shells that aren't named, such as most elements' outer s, or in no orbital, as between the atoms. Most metals' empty p shells aren't projected on, so their neighbours' counts and shares take in part of that weight.", "The remaining notes are on the crystal's structure and ground state.", "r²SCAN puts the magnetic metals Cr, Fe and Co too low in energy beside many of their compounds, so one that has been made can seem unstable, most of all where that element is among its competing phases.", "r²SCAN can give a metal moments that are too large, or that the real one lacks, and can choose the wrong order."], "caution": "The crystal's structure or ground state is in some doubt; see the notes after the results.", "values": {"filled_shells": {"Co 3d": {"electrons_per_atom": 7.7, "centre_eV": -2.84, "lower_mark_eV": -4.9, "upper_mark_eV": -0.9}, "Ru 4d": {"electrons_per_atom": 7.5, "centre_eV": -3.08, "lower_mark_eV": -5.6, "upper_mark_eV": -0.8}}, "states_at_the_fermi_level_per_eV_per_atom": 0.64, "mean_states_per_eV_per_atom_in_ranges_from_the_fermi_level": {"−1.5 to 0 eV": 1.19, "−0.3 to 0 eV": 0.7, "0 to 0.3 eV": 0.57, "0 to 1.5 eV": 1.08}, "shares_at_the_fermi_level_percent": {"Co 3d": 75, "Ru 4d": 10, "the rest": 15}, "states_at_the_fermi_level_per_eV_per_atom_of_its_element": {"Co 3d": 0.55, "Ru 4d": 0.5}}, "structure": {"cell": {"a": 7.149}, "sites": [["Co", "4a", 0, 0, 0], ["Co", "24d", 0, 0.25, 0.25], ["Ru", "4b", 0.5, 0.5, 0.5]], "relaxed_in": "r²SCAN", "starting_structure": "a calculated one from the Alexandria database"}, "ground_state": {"method": "r²SCAN", "program": "our DFT code", "energy_above_hull_meV_per_atom": 70, "magnetic_order": "ferromagnetic"}, "notes_on_the_results": {"notes": ["Within 1.5 eV of the Fermi level the density of states, per eV and atom and averaged over about 0.1 eV, is highest (1.83) at −1.00 eV. Within 1.5 eV of the Fermi level it is lowest (0.51) at +0.15 eV.", "The remaining notes are on the crystal's structure and ground state.", "The ground state leaves out spin–orbit coupling, which is strong on Ru, and can change or remove the moments, and with them the order and any gap."]}, "run_times": {"this_property": ["Our DFT code, r²SCAN single point with density of states (8 atoms, 9×9×9 k-mesh, 16×16×16 k-mesh for the density of states, spin-polarised): 43 s on 16 vCPUs (Intel Xeon)."]}}